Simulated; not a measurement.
{"formula": "Sr2P6O17", "space_group": "P2_1", "property": "surface energy and band edges", "of": {"face": "(0 0 1)", "termination": "O, with PO3 (out of PO4) at 0.32 Å, half a plane of P at 0.59 Å, O (out of PO4) at 1.03 Å and Sr at 1.45 Å beneath it as cut"}, "method": {"name": "r²SCAN on a slab, with HSE06 for the band edges that are marked so", "program": "dft", "known_error": "In our tests on ten faces, ionisation energies were on average 0.4 eV off in HSE06 and 0.8 in r²SCAN, and up to 1.1 and 1.7 too low (MgO), and seven faces' affinities 0.3 and 0.4 eV off on average, and up to 0.9 and 1.2; the surface energy is untested."}, "notes": ["The cut parts groups that share a corner in the crystal, and leaves the bridging O on only one of them. Such a face may bond again in a way that wasn't found, and lie much lower.", "The band edges are the crystal's own, and leave out the face's states in the gap.", "The cut isn't flat, but goes round some atoms.", "The cut breaks 12.5 Sr–O (2.54 to 3.03 Å) and 2.1 P–O (1.62 Å) bonds per nm², for the two new faces together.", "The slab is bare and stoichiometric. A learned potential (PET-OMat) chose its cut and starting positions, from which r²SCAN relaxed it, with its middle held. A reconstruction may have been missed.", "The remaining notes are on the crystal's structure and ground state.", "The gap in r²SCAN is typically 20 to 30% too narrow, by our tests."], "caution": "Some of these results are doubtful; see the notes after them.", "structure": {"cell": {"a": 7.189, "b": 13.318, "c": 7.204, "beta": 105.33}, "sites": [["Sr", "2a", 0.19, 0, 0.3784], ["Sr", "2a", 0.2155, 0.7143, 0.6716], ["P", "2a", 0.0134, 0.7799, 0.1016], ["P", "2a", 0.2425, 0.4595, 0.0228], ["P", "2a", 0.2592, 0.4911, 0.4466], ["P", "2a", 0.318, 0.2695, 0.4985], ["P", "2a", 0.3243, 0.9666, 0.8817], ["P", "2a", 0.34, 0.1811, 0.8839], ["O", "2a", 0.079, 0.8212, 0.3], ["O", "2a", 0.0946, 0.552, 0.4727], ["O", "2a", 0.1238, 0.1846, 0.8908], ["O", "2a", 0.1443, 0.5239, 0.8617], ["O", "2a", 0.1464, 0.7505, 0.9882], ["O", "2a", 0.1521, 0.3537, 0.031], ["O", "2a", 0.1693, 0.1924, 0.4134], ["O", "2a", 0.2064, 0.3754, 0.4618], ["O", "2a", 0.2269, 0.979, 0.0359], ["O", "2a", 0.2553, 0.5065, 0.2223], ["O", "2a", 0.2469, 0.9033, 0.7091], ["O", "2a", 0.3517, 0.076, 0.7856], ["O", "2a", 0.3634, 0.2614, 0.7338], ["O", "2a", 0.4564, 0.5155, 0.5623], ["O", "2a", 0.455, 0.435, 0.0198], ["O", "2a", 0.479, 0.1921, 0.0709], ["O", "2a", 0.4942, 0.7748, 0.5459]], "relaxed_in": "r²SCAN", "starting_structure": "a measured one from the Crystallography Open Database", "slab": {"atoms": 150, "thickness_A": 20.8, "surface_cell": {"a": 7.19, "b": 13.32, "gamma": 90.0}}}, "values": {"surface_energy_J_per_m2": 0.76, "ionisation_energy_eV": 7.96, "electron_affinity_eV": 1.66, "ionisation_energy_hse06_eV": 8.83, "electron_affinity_hse06_eV": 1.34, "gap_at_face_eV": 4.65, "filled_surface_states_above_valence_top_eV": 1.24, "empty_surface_states_below_conduction_bottom_eV": 0.41, "tensile_surface_stress_averaged_over_directions_N_per_m": -0.4, "outer_atoms_move_out_from_slab_middle_A": {"O": 0.16}}, "ground_state": {"method": "r²SCAN", "program": "dft", "energy_above_hull_meV_per_atom": 0, "magnetic_order": "none"}, "notes_on_the_results": {"notes": ["Relaxing moves P atoms by up to 1.6 Å, so the values are of a face that has rearranged, and may no longer end as it was cut.", "The face's states suggest that broken P–O bonds are left dangling, and a face that rebonds can have a far lower energy and other band edges.", "The gap is wider than any in our tests, so the band edges may be off by more than in those."]}, "run_times": {"this_property": ["The learned potential PET-OMat, first guess at the structure, which DFT may not use (50 atoms): 19 s on 4 vCPUs (AMD EPYC).", "The learned potential PET-OMat, screening and relaxations of candidate slabs, 4 runs: from 5.6 min (at most 128 atoms, 1 face) to 14 min (at most 200 atoms, 7 faces) on 16 vCPUs, summing to 39 min.", "r²SCAN relaxation in a fixed cell, 7 runs (cell with vacuum): from 85 s (100 atoms, 6 k-points, 8 steps) to 23 min (200 atoms, 15 k-points, 17 steps) on 16 vCPUs (AMD EPYC), summing to 40 min.", "r²SCAN single point, 17 runs: from 16 s (50 atoms, 18 k-points) to 14 min (200 atoms, 32 k-points, cell with vacuum) on 16 vCPUs (AMD EPYC), summing to 52 min.", "r²SCAN single point with band energies, 3 runs (cell with vacuum): from 3.1 min (150 atoms, 6 k-points, bands at 14 k-points) to 17 min (200 atoms, 32 k-points, bands at 17 k-points) on 16 vCPUs, summing to 24 min.", "r²SCAN single point with band energies, 2 runs (50 atoms, 12 k-points, bands at 1 k-point): 37 to 38 s each on 4 vCPUs (AMD EPYC).", "HSE06 single point with band energies (50 atoms, 12 k-points, bands at 1 k-point): 36 s on 32 vCPUs (AMD EPYC).", "HSE06 single point (100 atoms, 2 k-points, cell with vacuum): 96 s on 16 vCPUs (AMD EPYC).", "Together these used 42 vCPU-hours.", "These runs were for 4 cuts of its faces together."]}}